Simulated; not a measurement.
{"formula": "Nb2O3", "space_group": "R-3", "property": "surface energy and band edges", "of": {"face": "(1 0 -1 1)", "termination": "O, with O at 0.43 Å and 2 Nb at 0.89 Å beneath it as cut"}, "method": {"name": "r²SCAN on a slab, with HSE06 for the band edges that are marked so", "program": "dft", "known_error": "In our tests on ten faces, ionisation energies were on average 0.4 eV off in HSE06 and 0.8 in r²SCAN, and up to 1.1 and 1.7 too low (MgO), and seven faces' affinities 0.3 and 0.4 eV off on average, and up to 0.9 and 1.2; the surface energy is untested."}, "notes": ["The band edges are the crystal's own, and leave out the face's states in the gap.", "The cut breaks 9.2 Nb–O (1.91 to 2.28 Å) bonds per nm², for the two new faces together.", "The slab is bare and stoichiometric. A learned potential (PET-OMat) chose its cut and starting positions, from which r²SCAN relaxed it, with its middle held. A reconstruction may have been missed."], "caution": "Some of these results are doubtful; see the notes after them.", "structure": {"cell": {"a": 8.07, "c": 14.524}, "sites": [["Nb", "6c", 0, 0, 0.2218], ["Nb", "18f", 0.0204, 0.2087, 0.4225], ["O", "18f", 0.0228, 0.202, 0.6757], ["O", "18f", 0.0814, 0.2402, 0.1636]], "relaxed_in": "r²SCAN", "starting_structure": "a guess, made by putting other elements into another crystal's structure, and relaxing or resizing it with learned potentials", "slab": {"atoms": 60, "thickness_A": 18.9, "surface_cell": {"a": 6.72, "b": 6.72, "gamma": 106.2}}}, "values": {"surface_energy_J_per_m2": 0.93, "ionisation_energy_eV": 3.93, "electron_affinity_eV": 3.68, "ionisation_energy_hse06_eV": 4.02, "electron_affinity_hse06_eV": 3.53, "empty_surface_states_below_conduction_bottom_eV": 0.32, "tensile_surface_stress_averaged_over_directions_N_per_m": 0.2, "outer_atoms_move_out_from_slab_middle_A": {"O": -0.09}}, "ground_state": {"method": "r²SCAN", "program": "dft", "energy_above_hull_meV_per_atom": 0, "magnetic_order": "none"}, "notes_on_the_results": {"notes": ["The surface stress isn't converged with thickness: a thinner slab gives 0.0 N/m.", "The remaining notes are on the crystal's structure and ground state.", "In r²SCAN, a gap as narrow as this crystal's is often half the real one, or less."]}, "run_times": {"this_property": ["The learned potential PET-OMat, first guess at the structure, which DFT may not use (20 atoms): 9 s on 4 vCPUs (AMD EPYC).", "The learned potential PET-OMat, screening and relaxations of candidate slabs, 4 runs: from 2.0 min (at most 128 atoms, 1 face) to 5.7 min (at most 128 atoms, 14 faces) on 16 vCPUs (AMD EPYC), summing to 15 min.", "r²SCAN relaxation in a fixed cell, 7 runs (cell with vacuum): from 51 s (60 atoms, 12 k-points, 8 steps) to 8.3 min (160 atoms, 12 k-points, 8 steps) on 16 vCPUs (Intel Xeon), summing to 25 min.", "r²SCAN single point, 12 runs: from 13 s (20 atoms, 150 k-points) to 6.9 min (160 atoms, 27 k-points, cell with vacuum) on 16 vCPUs (Intel Xeon), summing to 18 min.", "r²SCAN single point (20 atoms, 140 k-points): 42 s on 4 vCPUs (Intel Xeon).", "r²SCAN single point with band energies, 3 runs (cell with vacuum): from 1.8 min (80 atoms, 20 k-points, bands at 20 k-points) to 13 min (160 atoms, 27 k-points, bands at 11 k-points) on 16 vCPUs (Intel Xeon), summing to 16 min.", "r²SCAN single point with band energies, 2 runs (20 atoms, bands at 1 k-point): 16 s (4×4×4 k-mesh) and 17 s (81 k-points) on 4 vCPUs (Intel Xeon).", "HSE06 single point with band energies, 2 runs (20 atoms, 4×4×4 k-mesh): 47 s (bands at 3 k-points) and 53 s (bands at 14 k-points) on 16 vCPUs (AMD EPYC).", "HSE06 single point, 4 runs: from 31 s (20 atoms, 4×4×4 k-mesh) to 21 min (100 atoms, 6 k-points, cell with vacuum) on 16 vCPUs, summing to 26 min.", "Together these used 27 vCPU-hours.", "These runs were for 3 cuts of its faces together."]}}